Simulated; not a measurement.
{"formula": "BaY2ZnO5", "space_group": "Pnma", "property": "relaxed structure and ground state", "method": {"name": "r²SCAN", "program": "dft", "in_general": "The crystal is relaxed with density functional theory in a plane-wave PAW code, using r²SCAN, a meta-GGA functional, with spin. DFT starts from a learned potential's guess (PET-MAD or PET-OMat) where that lies near the starting structure, and from the starting structure too where the guess goes far. A few collinear magnetic orders are tried wherever a moment survives, and the relaxation keeps the starting symmetry unless such an order lowers it. All this is at 0 K, for perfectly ordered crystals, without zero-point energy, spin–orbit coupling, a Hubbard U or long-range dispersion forces."}, "structure": {"cell": {"a": 12.328, "b": 5.71, "c": 7.073}, "sites": [["Ba", "4c", 0.1004, 0.25, 0.0769], ["Y", "4c", 0.2079, 0.25, 0.6198], ["Y", "4c", 0.4255, 0.25, 0.8994], ["Zn", "4c", 0.3497, 0.25, 0.3087], ["O", "4c", 0.3993, 0.25, 0.5738], ["O", "8d", 0.0657, 0.5029, 0.6659], ["O", "8d", 0.2249, 0.4984, 0.358]], "relaxed_in": "r²SCAN", "starting_structure": "a measured one from the Crystallography Open Database", "before_relaxation": {"space_group": "Pnma", "cell": {"a": 12.324, "b": 5.706, "c": 7.068}, "sites": [["Ba", "4c", 0.0996, 0.25, 0.0767], ["Y", "4c", 0.2063, 0.25, 0.622], ["Y", "4c", 0.4266, 0.25, 0.8956], ["Zn", "4c", 0.3495, 0.25, 0.3058], ["O", "4c", 0.394, 0.25, 0.575], ["O", "8d", 0.063, 0.513, 0.667], ["O", "8d", 0.243, 0.52, 0.355]]}}, "values": {"volume_Å3_per_atom": 13.83, "density_g_per_cm3": 6.14, "formation_energy_eV_per_atom": -3.163, "cohesive_energy_eV_per_atom": 6.05, "band_gap_eV": 3.67, "least_direct_gap_eV": 3.67, "magnetic_order": "none"}, "measured": ["Measured at an unlisted temperature: a = 12.324 Å, b = 5.706 Å and c = 7.068 Å (Michel and Raveau, Journal of Solid State Chemistry, 1983; COD 1001250). The relaxed volume is 0.2% larger. In the measured cell, the relaxed fractional coordinates put every atom within 0.26 Å of its measured place."], "notes_on_the_results": {"notes": ["Relaxed BaY₂ZnO₅: space group Pnma, 36 atoms in the primitive cell, 13.83 Å³ per atom, 6.14 g/cm³", "Neighbours: Ba has 11 O at 2.70 to 3.27 Å and 1 Zn at 3.20 Å. Y1 and Y2 have 7 O at 2.29 to 2.38 Å and 1 Zn at 2.81 to 3.04 Å. Zn has 5 O (1 at 1.97, 2 at 2.02 and 2 at 2.12 Å) and 2 Y at 2.81 and 3.04 Å [ZnO₅ square pyramid]. O1 has 1 Zn at 1.97 Å, 2 Y at 2.33 and 2.38 Å and 3 Ba (1 at 2.70 and 2 at 2.85 Å). O2 and O3 have 1 Zn at 2.02 to 2.12 Å, 3 Y at 2.29 to 2.36 Å and 2 Ba at 2.88 to 3.27 Å. The shortest Y–Y distance is 3.33 Å, Ba–Y 3.49 Å and Ba–Ba 3.93 Å.", "DFT ends in this structure both from the starting structure and from a learned potential's guess.", "Formation energy: −3.163 eV per atom, from bcc Ba (space group Im-3m), hcp Y (space group P6_3/mmc, ferromagnetic in r²SCAN, unlike the real metal; the moments lower it by about 40 meV per atom), hcp Zn (space group P6_3/mmc) and O₂ molecules.", "Magnetism: no moments survive from a start with parallel spins.", "Band gap (r²SCAN): 3.67 eV, direct, at Γ."]}, "run_times": {"this_calculation": ["The learned potential PET-MAD, first guess at the structure, which DFT may not use (36 atoms): 11 s on 4 vCPUs (Intel Xeon).", "r²SCAN single point, 3 runs (36 atoms): from 20 s (80 k-points) to 22 s (24 k-points, spin-polarised) on 16 vCPUs (Intel Xeon), summing to 63 s.", "r²SCAN relaxation, 2 runs (36 atoms): 10 s (18 k-points, 6 steps) and 20 s (24 k-points, 5 steps) on 16 vCPUs.", "r²SCAN single point with band energies, 3 runs (36 atoms, 24 k-points): from 9 s (bands at 15 k-points) to 20 s (bands at 58 k-points) on 16 vCPUs (AMD EPYC), summing to 38 s.", "r²SCAN single point with band energies (36 atoms, 24 k-points, bands at 6 k-points): 17 s on 4 vCPUs (AMD EPYC).", "Together these used 37 vCPU-minutes."]}}